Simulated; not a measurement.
{"material": "amorphous Hf₅₄Ti₄₆ oxide", "family": "amorphous high-κ oxides", "design": {"base": "Hf", "second": "Ti", "second_percent": 46, "third": null, "third_percent": 0, "fourth": null, "fourth_percent": 0, "nitrogen": 0}, "nominal_atomic_percent": {"Hf": 18.0, "O": 66.67, "Ti": 15.33}, "method": "One cell of this glass, which learned potentials quenched from the melt and DFT then relaxed. One cell's values scatter about the glass's. Springs kept the hot anions from pairing. So fast a quench leaves more disorder than a real glass has, and the composition may really crystallise or unmix. VASP then calculated the cells in r²SCAN+rVV10 at one k-point, without spin. A cell counts as relaxed if no force is over 0.15 eV/Å. A learned potential proposes how the ions follow a strain or a field, and directions in which it slides are pinned. That can leave one cell's modulus a fifth too high. The moduli are Voigt's averages, an upper bound. Neighbours are counted within 1.32 times the cation's usual distance to its three nearest anions, and their means are over the cations. The mean bond length averages each kind of bond's median. The formation energy is from the elements' crystals and molecules, whose runs had their own cutoff and k-meshes, with no correction. The electrons' responses are plain r²SCAN's. The spectrum is of independent electrons on a finer mesh, with the empty bands raised by HSE06's shift. Tauc's line is fitted where α is 30,000 to 200,000 per cm, and no gap is given where it ends well below the cells' lowest transitions. The index is at 633 nm, from ε∞ in a finite field, with that spectrum's dispersion.", "check_against_measurements": {"summary": "Against measurements on dense films and bulk glasses of oxides and oxynitrides, this method's mean error, and its root-mean-square error in a change, were: density 1% low and 5% (45 cases); Young's modulus 18% low and 21% (29 cases); index 1% high and 3% (34 cases); dielectric constant κ 3% low and 37% (76 cases); Tauc gap 13% low and 23% (31 cases, and 1 with no value). Over amorphous materials of all sorts, they were 1% high and 2% for 50 bond lengths, and 1% high and 13% for 53 coordination numbers. No formation energy or thermal conductivity was compared.", "properties": {"density": {"bar": "met", "least_change_taken_as_resolved": "12%"}, "Young's modulus": {"bar": "missed, with an error in a change of 21% (23% among films), against a bar of 11% and 64% for predicting no change", "least_change_taken_as_resolved": "26%"}, "refractive index": {"bar": "missed, with an error in a change of 4.1% among films, against a bar of 3.5% and 19% for predicting no change", "least_change_taken_as_resolved": "7%"}, "dielectric constant κ": {"bar": "missed, with an error in a change of 37% (45% among films), against a bar of 15% and 90% for predicting no change", "least_change_taken_as_resolved": "57%"}, "Tauc gap": {"bar": "missed, with an error in a change of 23%, against a bar of 9% and 39% for predicting no change", "least_change_taken_as_resolved": "26%"}, "mean bond length": {"bar": "missed, with an error in a change of 2.7% among films, against a bar of 2% and 22% for predicting no change", "least_change_taken_as_resolved": "4%"}, "mean coordination number": {"bar": "missed, with an error in a change of 13% (15% among films), against a bar of 10% and 69% for predicting no change", "least_change_taken_as_resolved": "17%"}}}, "atoms_in_the_cell": {"Hf": 18, "O": 66, "Ti": 15}, "density_g_per_cm3": 7.025, "youngs_modulus_gpa": 131.583, "mean_coordination": 5.909, "mean_bond_length_angstrom": 2.03, "formation_energy_ev_per_atom": -3.537, "bulk_modulus_gpa": 115.614, "shear_modulus_gpa": 50.21, "failures": [], "structure_from_the_learned_potential": {"cubic_cell_side_angstrom": 10.574, "positions_angstrom": {"Hf": [[8.888, 4.654, 10.2], [9.719, 6.753, 6.931], [6.159, 2.318, 9.897], [6.803, 8.456, 4.63], [2.211, 4.785, 5.36], [1.296, 7.732, 2.843], [5.451, 0.127, 2.413], [8.901, 10.178, 2.614], [6.737, 3.055, 4.848], [8.079, 2.542, 2.069], [8.742, 0.423, 9.46], [7.181, 7.974, 0.825], [6.628, 8.266, 7.892], [1.02, 2.937, 0.304], [3.427, 3.396, 8.289], [3.821, 8.008, 4.528], [5.357, 0.548, 7.144], [10.436, 2.284, 4.738]], "O": [[0.351, 9.569, 2.634], [2.517, 3.11, 1.605], [5.404, 7.426, 5.926], [9.767, 3.497, 1.227], [9.014, 10.041, 7.697], [0.224, 8.215, 6.01], [6.007, 5.024, 4.756], [3.267, 7.773, 2.401], [8.797, 6.535, 0.142], [2.848, 4.868, 9.589], [5.182, 4.055, 9.43], [2.352, 6.543, 4.415], [4.868, 9.315, 8.095], [4.313, 1.527, 3.435], [7.127, 1.097, 3.276], [0.682, 4.082, 4.253], [3.523, 3.767, 4.139], [10.167, 3.086, 6.585], [9.411, 5.729, 5.293], [6.249, 3.492, 2.887], [4.642, 1.843, 8.501], [3.49, 0.424, 6.219], [9.055, 8.622, 1.31], [2.531, 7.296, 8.59], [8.095, 1.734, 5.986], [4.118, 7.201, 10.392], [1.122, 5.487, 7.076], [2.762, 9.71, 9.992], [6.759, 9.84, 6.279], [3.308, 10.285, 1.983], [5.118, 9.573, 4.202], [6.964, 4.041, 6.695], [5.382, 9.241, 0.846], [1.188, 0.932, 0.955], [0.337, 4.604, 9.852], [6.281, 6.191, 0.829], [7.054, 9.135, 2.603], [4.443, 4.894, 1.716], [10.37, 9.703, 9.942], [8.173, 0.791, 0.858], [8.68, 3.402, 3.957], [8.641, 9.433, 4.513], [10.404, 1.573, 9.52], [4.009, 4.967, 6.819], [2.182, 2.164, 9.342], [5.274, 2.076, 5.776], [2.526, 2.953, 6.435], [5.584, 7.136, 3.464], [2.149, 9.303, 4.192], [10.521, 7.157, 8.822], [1.555, 10.101, 7.828], [7.554, 8.751, 9.601], [1.745, 1.502, 4.083], [9.781, 1.379, 3.001], [0.026, 6.277, 2.744], [10.548, 0.382, 5.64], [5.316, 1.715, 1.018], [6.083, 6.411, 8.241], [7.926, 5.792, 2.871], [6.771, 0.673, 8.774], [7.32, 3.617, 0.503], [8.902, 5.129, 8.138], [8.224, 2.679, 8.985], [1.22, 7.666, 0.762], [7.946, 7.575, 6.492], [2.929, 8.482, 6.348]], "Ti": [[4.706, 5.518, 0.004], [1.717, 0.309, 2.608], [1.423, 5.891, 8.815], [3.634, 8.675, 0.78], [4.073, 3.156, 2.462], [1.277, 0.334, 9.555], [5.682, 5.585, 6.597], [9.55, 5.169, 3.657], [3.036, 8.906, 8.173], [1.333, 9.563, 5.928], [10.221, 7.93, 10.536], [3.402, 1.845, 5.121], [6.141, 5.506, 2.829], [8.622, 3.446, 7.361], [8.707, 10.566, 6.068]]}}, "structure_relaxed_by_dft": {"cubic_cell_side_angstrom": 10.563, "positions_angstrom": {"Hf": [[8.864, 4.661, 10.194], [9.717, 6.742, 6.919], [6.141, 2.31, 9.875], [6.807, 8.442, 4.626], [2.204, 4.782, 5.345], [1.308, 7.73, 2.851], [5.455, 0.122, 2.419], [8.907, 10.166, 2.618], [6.737, 3.036, 4.837], [8.055, 2.535, 2.057], [8.723, 0.42, 9.459], [7.19, 7.959, 0.835], [6.617, 8.253, 7.879], [0.989, 2.93, 0.318], [3.411, 3.383, 8.272], [3.83, 8.007, 4.531], [5.342, 0.537, 7.14], [10.411, 2.276, 4.735]], "O": [[0.355, 9.566, 2.648], [2.521, 3.108, 1.588], [5.411, 7.418, 5.922], [9.739, 3.514, 1.241], [9.014, 10.039, 7.693], [0.232, 8.199, 5.988], [5.997, 5.013, 4.745], [3.277, 7.766, 2.402], [8.786, 6.542, 0.148], [2.84, 4.865, 9.561], [5.167, 4.041, 9.396], [2.358, 6.541, 4.413], [4.861, 9.295, 8.092], [4.306, 1.522, 3.428], [7.117, 1.102, 3.295], [0.673, 4.073, 4.249], [3.517, 3.764, 4.122], [10.16, 3.081, 6.589], [9.376, 5.685, 5.301], [6.245, 3.49, 2.879], [4.614, 1.822, 8.499], [3.481, 0.416, 6.203], [9.054, 8.625, 1.302], [2.51, 7.288, 8.584], [8.11, 1.731, 5.947], [4.112, 7.196, 10.385], [1.116, 5.48, 7.059], [2.75, 9.708, 9.982], [6.753, 9.828, 6.278], [3.318, 10.277, 1.977], [5.121, 9.57, 4.202], [6.958, 4.025, 6.683], [5.388, 9.219, 0.859], [1.205, 0.933, 0.962], [0.323, 4.598, 9.847], [6.288, 6.173, 0.805], [7.059, 9.126, 2.607], [4.454, 4.895, 1.702], [10.365, 9.706, 9.925], [8.151, 0.776, 0.867], [8.663, 3.394, 3.948], [8.637, 9.416, 4.513], [10.38, 1.585, 9.566], [3.996, 4.963, 6.797], [2.156, 2.168, 9.325], [5.274, 2.068, 5.78], [2.522, 2.949, 6.418], [5.58, 7.137, 3.451], [2.158, 9.294, 4.186], [10.497, 7.149, 8.805], [1.558, 10.1, 7.818], [7.543, 8.745, 9.593], [1.743, 1.51, 4.08], [9.766, 1.387, 2.989], [0.023, 6.286, 2.776], [10.541, 0.377, 5.621], [5.324, 1.717, 1.027], [6.08, 6.396, 8.235], [7.914, 5.806, 2.862], [6.757, 0.667, 8.751], [7.301, 3.612, 0.485], [8.882, 5.127, 8.142], [8.206, 2.645, 8.971], [1.21, 7.671, 0.774], [7.95, 7.577, 6.484], [2.932, 8.472, 6.347]], "Ti": [[4.721, 5.518, 10.547], [1.724, 0.315, 2.615], [1.415, 5.871, 8.809], [3.634, 8.673, 0.79], [4.076, 3.153, 2.449], [1.288, 0.348, 9.54], [5.67, 5.575, 6.58], [9.533, 5.159, 3.649], [3.032, 8.888, 8.174], [1.342, 9.557, 5.919], [10.211, 7.936, 10.513], [3.407, 1.843, 5.114], [6.125, 5.503, 2.828], [8.616, 3.447, 7.365], [8.7, 10.55, 6.059]]}}, "run_times": ["melt and quench on the learned potential PET-MAD-S 1.6, 4 runs (99 atoms): 3,570 to 4,562 s each on 4 vCPUs (Intel Xeon).", "r²SCAN+rVV10 relaxation in VASP, 6 runs (99 to 102 atoms): 502 to 2,725 s each on 16 vCPUs (AMD EPYC, Intel Xeon).", "r²SCAN response to a field in VASP, 4 runs (99 to 102 atoms): 987 to 1,456 s each on 16 vCPUs (AMD EPYC, Intel Xeon).", "r²SCAN+rVV10 force constants in VASP, 4 runs (99 to 102 atoms): 640 to 783 s each on 16 vCPUs (AMD EPYC, Intel Xeon).", "r²SCAN+rVV10 elastic constants in VASP, 6 runs (99 to 102 atoms): 1,094 to 4,251 s each on 16 vCPUs (AMD EPYC, Intel Xeon).", "HSE06 levels in VASP, 4 runs (99 to 102 atoms): 226 to 392 s each on 16 vCPUs (AMD EPYC, Intel Xeon).", "r²SCAN optical spectrum in VASP, 4 runs (99 to 102 atoms): 755 to 1,059 s each on 16 vCPUs (AMD EPYC, Intel Xeon).", "melt and quench on the learned potential PET-MAD-S 1.6 (with VASP's single points, to correct its pressure), 2 runs (102 atoms): 7,963 to 8,216 s each on 4 vCPUs (AMD EPYC)."]}